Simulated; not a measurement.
{"formula": "Zr2Co3Ga4", "space_group": "Fmmm", "property": "magnetic moments under pressure", "method": {"name": "r²SCAN, from cells of slightly less and more volume with the shape and atoms relaxed, at 0 K", "program": "dft", "known_error": "In our tests of r²SCAN on three strongly magnetic metals, the net moment's fall with pressure was within 12% of the measured one in two of them, but three times too small in YFe₂, and in 29 crystals whose d ln m/d ln V was 1 or more, another meta-GGA found no magnetic order in half, and typically differed by a factor of two in the rest."}, "notes": ["The remaining notes are on the crystal's structure and ground state.", "r²SCAN puts the magnetic metals Cr, Fe and Co too low in energy beside many of their compounds, so one that has been made can seem unstable, most of all where that element is among its competing phases.", "r²SCAN can give a metal moments that are too large, or that the real one lacks, and can choose the wrong order."], "caution": "The crystal's structure or ground state is in some doubt; see the notes after the results.", "structure": {"cell": {"a": 5.072, "b": 8.709, "c": 12.073}, "sites": [["Zr", "8i", 0, 0, 0.3776], ["Co", "4a", 0, 0, 0], ["Co", "8e", 0.25, 0.25, 0], ["Ga", "16m", 0, 0.1665, 0.1628]], "relaxed_in": "r²SCAN", "starting_structure": "a calculated one from the Alexandria database"}, "values": {"log_moment_slope_with_log_volume": 7.13, "hydrostatic_bulk_modulus_GPa": 128}, "ground_state": {"method": "r²SCAN", "program": "dft", "energy_above_hull_meV_per_atom": 112, "magnetic_order": "antiferromagnetic"}, "notes_on_the_results": {"notes": ["With 2% less and more volume (steps of 0.02 in ln V), and the shape and atoms relaxed, in the same magnetic order, the pressure changes by +2.70 and −2.44 GPa, which is a bulk modulus of 128 GPa. Each 1% of volume changes a by 0.41%, b by 0.27% and c by 0.32%.", "The integral of the spin density's size, which is 0.36 μB per atom, changes by −15.49% when squeezed and by +13.01% when stretched, so d ln m/d ln V is 7.13.", "The remaining notes are on the crystal's structure and ground state.", "In its magnetic order, a distortion shifts atoms by up to 0.01 Å, which is averaged out in the structure that is given."]}, "run_times": {"this_property": ["r²SCAN relaxation in a fixed cell, 6 runs (18 atoms, 320 k-points, spin-polarised): from 52 s (1 step) to 3.0 min (4 steps) on 16 vCPUs (Intel Xeon), summing to 11 min."]}}